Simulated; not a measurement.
{"series": "Ions by the loss of Br from MoCpₙBr2, in the gas", "what_changes": "the number of Cp ligands, n", "about": "These values are gathered from the members' own records, and the series may have further members that aren't given here. A pair of members is compared in the methods that have both. The methods disagree on it if two put it in opposite orders, each by more than any stated margin, and it's otherwise too close to tell if one is within that margin. Signs are counted likewise. A percentage is null where the mean size is within the margin. Agreement between methods doesn't show that they're right.", "quantities": [{"quantity": "the threshold at 0 K of dissociative attachment, with the electron on what is lost, in eV", "methods_and_checks": ["A threshold is the least energy that an electron has to bring for the parts at rest, with no barrier or resonance calculated, and a negative one means that the step gives out energy. Single points in PySCF, in a triple-zeta basis with diffuse functions (quadruple zeta for CCSD(T)), on ωB97X-D3(BJ) structures, with a shared spin–orbit shift and, unless the value is vertical, zero-point energy. A member may never have been made. Each ion has the lowest form that any start reached. Other isomers weren't searched for, and may lie lower. Thresholds of attachment aren't checked against measurements."], "members": [{"member": "e⁻ + MoBr2 → MoBr + Br⁻", "ωB97M-V": -0.01, "PBE0-D3(BJ)": 0.02, "r²SCAN-D4": 0.04, "B2GP-PLYP-D3(BJ)": 0.12, "CCSD(T)": 0.02}, {"member": "e⁻ + MoCpBr2 → MoCpBr + Br⁻", "ωB97M-V": 0.06, "PBE0-D3(BJ)": 0.14, "r²SCAN-D4": 0.19, "B2GP-PLYP-D3(BJ)": 0.07, "CCSD(T)": 0.05}, {"member": "e⁻ + MoCp2Br2 → MoCp2Br + Br⁻", "ωB97M-V": -0.96, "PBE0-D3(BJ)": -0.88, "r²SCAN-D4": -0.9, "B2GP-PLYP-D3(BJ)": -0.61}], "agreement": {"margin": 0.05, "all methods": {"on_each_member's_sign": {"agree": 1, "disagree": 0, "too_close_to_tell": 2}, "on_each_pair's_order": {"agree": 2, "disagree": 0, "too_close_to_tell": 1}}, "PBE0-D3(BJ) against ωB97M-V": {"on_each_member's_sign": {"agree": 2, "disagree": 0, "too_close_to_tell": 1}, "on_each_pair's_order": {"agree": 3, "disagree": 0}, "mean_difference": 0.0633, "mean_absolute_difference_as_percent_of_the_mean_size": 18.4, "mean_absolute_difference_in_changes_between_members_as_percent_of_their_mean_size": 4.9}, "r²SCAN-D4 against ωB97M-V": {"on_each_member's_sign": {"agree": 2, "disagree": 0, "too_close_to_tell": 1}, "on_each_pair's_order": {"agree": 3, "disagree": 0}, "mean_difference": 0.08, "mean_absolute_difference_as_percent_of_the_mean_size": 23.3, "mean_absolute_difference_in_changes_between_members_as_percent_of_their_mean_size": 7.8}, "B2GP-PLYP-D3(BJ) against ωB97M-V": {"on_each_member's_sign": {"agree": 2, "disagree": 0, "too_close_to_tell": 1}, "on_each_pair's_order": {"agree": 2, "disagree": 0, "too_close_to_tell": 1}, "mean_difference": 0.163, "mean_absolute_difference_as_percent_of_the_mean_size": 47.6, "mean_absolute_difference_in_changes_between_members_as_percent_of_their_mean_size": 33.3}, "CCSD(T) against ωB97M-V": {"on_each_member's_sign": {"agree": 0, "disagree": 0, "too_close_to_tell": 2}, "on_each_pair's_order": {"agree": 0, "disagree": 0, "too_close_to_tell": 1}, "mean_difference": 0.01, "mean_absolute_difference_as_percent_of_the_mean_size": null, "mean_absolute_difference_in_changes_between_members_as_percent_of_their_mean_size": 57.1}}}, {"quantity": "the threshold at 0 K of dissociative ionisation, in eV", "methods_and_checks": ["A threshold is the least energy that an electron has to bring for the parts at rest, with no barrier or resonance calculated, and a negative one means that the step gives out energy. Single points in PySCF, in a triple-zeta basis with diffuse functions (quadruple zeta for CCSD(T)), on ωB97X-D3(BJ) structures, with a shared spin–orbit shift and, unless the value is vertical, zero-point energy. A member may never have been made. Each ion has the lowest form that any start reached. Other isomers weren't searched for, and may lie lower. The check that follows covers only the members that are marked as within it. On 16 measured thresholds of dissociative ionisation (of halomethanes, three hydrides and three carbonyls), ωB97M-V is off by a mean of 0.25 eV (2.1%), which passes the limit of 3% that was set beforehand, as do its trends."], "members": [{"member": "e⁻ + MoBr2 → MoBr⁺ + Br + 2 e⁻", "ωB97M-V": 11.17, "PBE0-D3(BJ)": 11.37, "r²SCAN-D4": 11.6, "B2GP-PLYP-D3(BJ)": 11.34, "CCSD(T)": 11.38}, {"member": "e⁻ + MoCpBr2 → MoCpBr⁺ + Br + 2 e⁻", "ωB97M-V": 9.89, "PBE0-D3(BJ)": 9.85, "r²SCAN-D4": 9.94, "B2GP-PLYP-D3(BJ)": 9.84, "CCSD(T)": 9.89}, {"member": "e⁻ + MoCp2Br2 → MoCp2Br⁺ + Br + 2 e⁻", "note": "The methods disagree on the spin of MoCp2Br⁺: the triplet is lower in PBE0-D3(BJ) and r²SCAN-D4, by up to 0.04 eV. The relaxed MoCp2Br⁺ is taken as the singlet in every method.", "ωB97M-V": 8.59, "PBE0-D3(BJ)": 8.65, "r²SCAN-D4": 8.66, "B2GP-PLYP-D3(BJ)": 8.7}], "agreement": {"margin": 0.05, "all methods": {"on_each_member's_sign": {"agree": 3, "disagree": 0}, "on_each_pair's_order": {"agree": 3, "disagree": 0}}, "PBE0-D3(BJ) against ωB97M-V": {"on_each_member's_sign": {"agree": 3, "disagree": 0}, "on_each_pair's_order": {"agree": 3, "disagree": 0}, "mean_difference": 0.0733, "mean_absolute_difference_as_percent_of_the_mean_size": 1.0, "mean_absolute_difference_in_changes_between_members_as_percent_of_their_mean_size": 9.3}, "r²SCAN-D4 against ωB97M-V": {"on_each_member's_sign": {"agree": 3, "disagree": 0}, "on_each_pair's_order": {"agree": 3, "disagree": 0}, "mean_difference": 0.183, "mean_absolute_difference_as_percent_of_the_mean_size": 1.9, "mean_absolute_difference_in_changes_between_members_as_percent_of_their_mean_size": 14.7}, "B2GP-PLYP-D3(BJ) against ωB97M-V": {"on_each_member's_sign": {"agree": 3, "disagree": 0}, "on_each_pair's_order": {"agree": 3, "disagree": 0}, "mean_difference": 0.0767, "mean_absolute_difference_as_percent_of_the_mean_size": 1.1, "mean_absolute_difference_in_changes_between_members_as_percent_of_their_mean_size": 8.5}, "CCSD(T) against ωB97M-V": {"on_each_member's_sign": {"agree": 2, "disagree": 0}, "on_each_pair's_order": {"agree": 1, "disagree": 0}, "mean_difference": 0.105, "mean_absolute_difference_as_percent_of_the_mean_size": 1.0, "mean_absolute_difference_in_changes_between_members_as_percent_of_their_mean_size": 16.4}}}, {"quantity": "the threshold at 0 K of dissociative attachment, with the electron on what remains, in eV", "methods_and_checks": ["A threshold is the least energy that an electron has to bring for the parts at rest, with no barrier or resonance calculated, and a negative one means that the step gives out energy. Single points in PySCF, in a triple-zeta basis with diffuse functions (quadruple zeta for CCSD(T)), on ωB97X-D3(BJ) structures, with a shared spin–orbit shift and, unless the value is vertical, zero-point energy. A member may never have been made. Each ion has the lowest form that any start reached. Other isomers weren't searched for, and may lie lower. Thresholds of attachment aren't checked against measurements."], "members": [{"member": "e⁻ + MoBr2 → MoBr⁻ + Br", "ωB97M-V": 1.98, "PBE0-D3(BJ)": 2.02, "r²SCAN-D4": 2.06, "B2GP-PLYP-D3(BJ)": 2.16, "CCSD(T)": 1.92}, {"member": "e⁻ + MoCpBr2 → MoCpBr⁻ + Br", "ωB97M-V": 2.28, "PBE0-D3(BJ)": 2.59, "r²SCAN-D4": 2.71, "B2GP-PLYP-D3(BJ)": 2.24, "CCSD(T)": 2.22}, {"member": "e⁻ + MoCp2Br2 → MoCp2Br⁻ + Br", "ωB97M-V": 1.16, "PBE0-D3(BJ)": 1.27, "r²SCAN-D4": 1.31, "B2GP-PLYP-D3(BJ)": 1.35}], "agreement": {"margin": 0.05, "all methods": {"on_each_member's_sign": {"agree": 3, "disagree": 0}, "on_each_pair's_order": {"agree": 3, "disagree": 0}}, "PBE0-D3(BJ) against ωB97M-V": {"on_each_member's_sign": {"agree": 3, "disagree": 0}, "on_each_pair's_order": {"agree": 3, "disagree": 0}, "mean_difference": 0.153, "mean_absolute_difference_as_percent_of_the_mean_size": 8.5, "mean_absolute_difference_in_changes_between_members_as_percent_of_their_mean_size": 24.1}, "r²SCAN-D4 against ωB97M-V": {"on_each_member's_sign": {"agree": 3, "disagree": 0}, "on_each_pair's_order": {"agree": 3, "disagree": 0}, "mean_difference": 0.22, "mean_absolute_difference_as_percent_of_the_mean_size": 12.2, "mean_absolute_difference_in_changes_between_members_as_percent_of_their_mean_size": 31.3}, "B2GP-PLYP-D3(BJ) against ωB97M-V": {"on_each_member's_sign": {"agree": 3, "disagree": 0}, "on_each_pair's_order": {"agree": 3, "disagree": 0}, "mean_difference": 0.11, "mean_absolute_difference_as_percent_of_the_mean_size": 7.6, "mean_absolute_difference_in_changes_between_members_as_percent_of_their_mean_size": 20.5}, "CCSD(T) against ωB97M-V": {"on_each_member's_sign": {"agree": 2, "disagree": 0}, "on_each_pair's_order": {"agree": 1, "disagree": 0}, "mean_difference": -0.06, "mean_absolute_difference_as_percent_of_the_mean_size": 2.8, "mean_absolute_difference_in_changes_between_members_as_percent_of_their_mean_size": 0.0}}}]}